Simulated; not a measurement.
{"formula": "Au7Ga5", "space_group": "P-1", "property": "optical response and colour of a metal", "method": {"name": "r²SCAN", "program": "dft", "known_error": "In our tests on 21 metals, its reflectance near 633 nm missed the measured one by 4 percentage points in the median, but by 19 to 28 in copper, TiN and AuAl₂, and in an earlier test by 38 in VN."}, "notes": ["The spectrum is that of independent particles, without local fields or spin–orbit coupling. The free electrons' damping isn't calculated, but taken as 0.1 eV. The transitions between bands are smeared by 0.1 eV, and their lifetimes, which would smooth peaks and dips, are left out.", "A reflectance is a flat surface's at normal incidence, and the colour is that of its mirror reflection in daylight. They and ε are means over polarisations. The film is free-standing and has that mean ε, and the sunlight is AM1.5G. The sphere is far smaller than the wavelength, and a value for a range is a mean over photon energy.", "r²SCAN puts the filled d bands of Au too high, so any transitions from them begin too low, in a true metal by some tenths of an eV.", "The lowest plasmon is taken as the first energy at which ε₁ rises through zero with an ε₂ under 2, or under 5 if that zero is sharp. The strongest peak of energy loss can lie far higher. Over 8 eV ε₁ often grazes zero, so the plasmon can be many eV wide, and another zero could have counted. Its energy hasn't been tested against measurement.", "The remaining notes are on the crystal's structure and ground state.", "The crystal's structure is within 0.1 Å of space group C2/m."], "caution": "The crystal's structure or ground state is in some doubt; see the notes after the results.", "structure": {"cell": {"a": 3.587, "b": 6.908, "c": 8.93, "alpha": 82.14, "beta": 89.59, "gamma": 75.35}, "sites": [["Au", "1a", 0, 0, 0], ["Au", "2i", 0.1665, 0.6668, 0.5167], ["Au", "2i", 0.2544, 0.4872, 0.2244], ["Au", "2i", 0.4179, 0.165, 0.7343], ["Ga", "1f", 0.5, 0, 0.5], ["Ga", "2i", 0.0805, 0.8401, 0.7544], ["Ga", "2i", 0.3414, 0.3208, 0.9826]], "relaxed_in": "r²SCAN", "starting_structure": "a calculated one from the Alexandria database"}, "values": {"unscreened_plasma_energy_of_free_electrons_eV": 5.57, "least_unscreened_plasma_energy_over_polarisations_eV": 5.2, "polarisation_of_plasmon_and_onset": "in the direction in which the crystal conducts best", "lowest_plasmon_eV": 12.09, "interband_onset_eV": null, "reflectance_percent": {"450 nm": 65, "550 nm": 72, "633 nm": 73, "650 nm": 73}, "permittivity_at_633_nm": {"ε1": -18, "ε2": 24}, "interband_ε2": {"0.5 eV": 107, "0.75 eV": 86, "1 eV": 62, "1.25 eV": 44, "1.5 eV": 35, "2 eV": 23, "3 eV": 12, "5 eV": 5.2}, "plasmonic_quality_−ε1/ε2_at_633_nm": 0.77, "colour_CIELAB": {"L*": 88, "a*": -1, "b*": 5, "C*": 5}, "sunlight_absorbed_by_an_opaque_piece_percent": 26, "daylight_through_a_10_nm_film_percent": 19, "width_of_hyperbolic_range_eV": 0.0, "absorption_of_a_small_sphere_in_water_um2_per_um3": {"400 to 700 nm": 13, "700 to 1350 nm": 2.8}, "mean_interband_ε2_from_800_to_2500_nm": 64}, "ground_state": {"method": "r²SCAN", "program": "dft", "energy_above_hull_meV_per_atom": 84, "magnetic_order": "none"}, "notes_on_the_results": {"notes": ["The free electrons' plasma energy is 5.57 eV (5.9 at 29° from b, 5.6 at 21° from a and 5.2 at 38° from c). The plasmon is given for light polarised in the direction in which the crystal conducts best. With the transitions between bands, the lowest plasmon lies at 12.09 eV, where that polarisation's ε₁ rises through zero and ε₂, with the free electrons' part, is 1.6.", "For light polarised in the direction in which the crystal conducts best, the ε₂ of the transitions between bands is already over 1 at 0.3 eV, the lowest energy that is looked at, so no onset is given. A clear window, in which it stays under 1 just above the plasmon, is looked for only where the plasmon lies under 5 eV.", "At 633 nm, depending on the polarisation, the reflectance runs from 70 to 76%, a contrast of 6 points.", "The absorption of a small sphere of it in water has no strong, clear peak between 0.5 and 5 eV, but rises to 102 μm² per μm³ by 5 eV. The sphere's plasmon needs ε₁ near −3.5 and a small ε₂.", "The remaining notes are on the crystal's structure and ground state.", "Started from a learned potential's guess instead, DFT relaxes the crystal into another form, with space group P2/m and 18.74 Å³ per atom, which is 37 meV per atom lower, and which the energy above the hull doesn't count."]}, "run_times": {"this_property": ["r²SCAN single point with independent-particle optics (12 atoms, 336 k-points, 164 bands, k·p interpolation between the k-points): 61 s on 16 vCPUs (AMD EPYC)."]}}